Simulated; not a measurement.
{"formula": "TaAlGe", "space_group": "C2/c", "property": "Bader charges", "method": {"name": "r²SCAN, with Bader's analysis of the density", "program": "our DFT code", "known_error": "In our tests on over 100 crystals, our DFT code's and VASP's mean charges of an element differed by 0.01 e in the median, and by about 0.3 e at most, in perchlorates, where our DFT code's match a calculation with all the electrons."}, "notes": ["A Bader charge is not an oxidation state: in a salt it's usually smaller, and in an alloy it also counts how the atoms share the space.", "Our own script averages the atoms' charges, and gives any maximum of the density on a bond between two like atoms of a non-metal or metalloid to those atoms.", "Electrons between the atoms, as in an electride, count as an atom's unless the density has a maximum there.", "The values leave out spin–orbit coupling."], "caution": "The crystal's structure or ground state is in some doubt; see the notes after the results.", "values": {"mean_charges_e": {"Ta": 0.28, "Al": 0.47, "Ge": -0.75}, "mean_basin_volumes_Å3": {"Ta": 18.0, "Al": 12.5, "Ge": 18.0}}, "structure": {"cell": {"a": 5.069, "b": 8.555, "c": 5.116, "beta": 119.11}, "sites": [["Ta", "4e", 0, 0.1156, 0.25], ["Al", "4e", 0, 0.7769, 0.25], ["Ge", "4e", 0, 0.4467, 0.25]], "relaxed_in": "r²SCAN", "starting_structure": "a calculated one from the Alexandria database"}, "ground_state": {"method": "r²SCAN", "program": "our DFT code", "energy_above_hull_meV_per_atom": 99, "magnetic_order": "none"}, "notes_on_the_results": {"notes": ["The remaining notes are on the crystal's structure and ground state.", "Another structure of this formula, one from OQMD in space group Fdd2, lies 82 meV per atom below the crystal."]}, "run_times": {"this_property": ["Our DFT code, r²SCAN single point with Bader charges (6 atoms, 10×10×10 k-mesh): 46 s on 4 vCPUs (Intel Xeon)."]}}